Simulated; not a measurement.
{"formula": "SrCaCu2P2", "space_group": "P-3m1", "property": "band gap", "method": {"name": "HSE06, without phonons or spin–orbit coupling, but for the values that name the coupling", "program": "dft", "known_error": "In our tests on 80 compounds of Cu or Ag, HSE06 missed the measured gap by 0.35 eV on average, and was usually too narrow."}, "notes": ["HSE06's band edges were sought on its k-mesh, at points where the ground state's bands lie at or near their edges, and where its own levels pointed to a narrower gap. So a place that symmetry doesn't fix is usually taken from those bands, and is only rough.", "The change that spin–orbit coupling makes to the gap is from HSE06 made self-consistent with it.", "Coordinates of k are in the reciprocal axes of the conventional cell."], "caution": "The crystal's structure or ground state is in some doubt; see the notes after the results.", "structure": {"cell": {"a": 4.058, "c": 8.194}, "sites": [["Sr", "1a", 0, 0, 0], ["Ca", "1b", 0, 0, 0.5], ["Cu", "2d", "1/3", "2/3", 0.2643], ["P", "2d", "1/3", "2/3", 0.7383]], "relaxed_in": "r²SCAN", "starting_structure": "a calculated one from the Open Quantum Materials Database"}, "values": {"band_gap_eV": 0.39, "gap_type": "indirect", "valence_top_at": "Γ", "conduction_bottom_at": "near k = (0.48, 0, 0.22)", "least_direct_gap_eV": 1.15, "least_direct_gap_at": "Γ", "band_gap_with_spin_orbit_eV": 0.38, "least_direct_gap_with_spin_orbit_eV": 1.14}, "ground_state": {"method": "r²SCAN", "program": "dft", "energy_above_hull_meV_per_atom": 1, "band_gap_eV": 0.0, "magnetic_order": "none"}, "notes_on_the_results": {"notes": ["The remaining notes are on the crystal's structure and ground state.", "The ground state's bands, in r²SCAN, touch or overlap only slightly, and that functional can close a real gap."]}, "run_times": {"this_property": ["HSE06 single point with band energies (6 atoms, 196 k-points, bands at 4 k-points): 33 s on 16 vCPUs (AMD EPYC).", "r²SCAN+SOC single point with band energies (6 atoms, 243 k-points, with a search for the band edges over many further k-points): 10 s on 16 vCPUs (Intel Xeon).", "HSE06+SOC single point with band energies (6 atoms, 196 k-points, bands at 2 k-points): 2.1 min on 16 vCPUs (AMD EPYC).", "Together these used 45 vCPU-minutes."]}}